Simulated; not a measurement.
{"formula": "Pd5CdAl4", "space_group": "P4/mmm", "property": "Bader charges", "method": {"name": "r²SCAN, with Bader's analysis of the density", "program": "our DFT code", "known_error": "In our tests on over 100 crystals, our DFT code's and VASP's mean charges of an element differed by 0.01 e in the median, and by about 0.3 e at most, in perchlorates, where our DFT code's match a calculation with all the electrons."}, "notes": ["Sites are numbered by element in the order of the structure's list, and are given only where an element's atoms differ by 0.05 e or more.", "A Bader charge is not an oxidation state: in a salt it's usually smaller, and in an alloy it also counts how the atoms share the space.", "Our own script averages the atoms' charges, and gives any maximum of the density on a bond between two like atoms of a non-metal or metalloid to those atoms.", "Electrons between the atoms, as in an electride, count as an atom's unless the density has a maximum there."], "structure": {"cell": {"a": 3.04, "c": 15.976}, "sites": [["Pd", "1a", 0, 0, 0], ["Pd", "2g", 0, 0, 0.1915], ["Pd", "2g", 0, 0, 0.3784], ["Cd", "1d", 0.5, 0.5, 0.5], ["Al", "2h", 0.5, 0.5, 0.0961], ["Al", "2h", 0.5, 0.5, 0.2895]], "relaxed_in": "r²SCAN", "starting_structure": "a calculated one from the Alexandria database"}, "values": {"mean_charges_e": {"Pd": -1.55, "Cd": 0.35, "Al": 1.85}, "charges_of_unlike_sites_e": {"Pd1": -1.81, "Pd2": -1.75, "Pd3": -1.23, "Al1": 1.82, "Al2": 1.89}, "mean_basin_volumes_Å3": {"Pd": 21.1, "Cd": 16.6, "Al": 6.4}}, "ground_state": {"method": "r²SCAN", "program": "our DFT code", "energy_above_hull_meV_per_atom": 18, "magnetic_order": "none"}, "run_times": {"this_property": ["Our DFT code, r²SCAN single point with Bader charges (10 atoms, 576 k-points): 14 s on 4 vCPUs (AMD EPYC)."]}}